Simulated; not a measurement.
{"formula": "(NH4)2FeF5·H2O", "space_group": "Pbcn", "property": "band gap", "method": {"name": "HSE06, without phonons or spin–orbit coupling", "program": "dft", "known_error": "In our tests on 44 magnetic insulators of 3d metals, HSE06 missed the measured gap, mostly an edge of absorption, by 0.7 eV on average, and was usually too wide."}, "notes": ["HSE06's band edges were sought on its k-mesh, at points where the ground state's bands lie at or near their edges, and where its own levels pointed to a narrower gap. So a place that symmetry doesn't fix is usually taken from those bands, and is only rough.", "Excitations within a partly filled d shell can absorb light far below this gap.", "Coordinates of k are in the reciprocal axes of the conventional cell.", "The remaining notes are on the crystal's structure and ground state.", "r²SCAN+U+rVV10 can choose the wrong magnetic order, or give one to a crystal that really has none."], "values": {"band_gap_eV": 5.14, "gap_type": "direct", "valence_top_at": "near k = (0, 0.3, 0.5)", "conduction_bottom_at": "near k = (0, 0.3, 0.5)", "least_direct_gap_eV": 5.14, "sizes_of_the_largest_moments_within_atomic_spheres_μB": {"Fe": 4.1}}, "structure": {"cell": {"a": 10.607, "b": 8.04, "c": 7.713}, "sites": [["N", "8d", 0.1997, 0.0405, 0.0549], ["H", "8d", -0.025, 0.3788, 0.1484], ["H", "8d", 0.1156, 0.0006, 0.6067], ["H", "8d", 0.185, 0.1371, 0.9691], ["H", "8d", 0.2446, 0.0543, 0.4904], ["H", "8d", 0.2442, 0.415, 0.6531], ["Fe", "4c", 0, 0.6987, 0.25], ["O", "4c", 0, 0.4472, 0.25], ["F", "4c", 0, 0.9389, 0.25], ["F", "8d", 0.066, 0.2912, 0.5188], ["F", "8d", 0.1728, 0.3101, 0.8387]], "relaxed_in": "r²SCAN+U+rVV10 (U = 2.5 eV on Fe)", "starting_structure": "a measured one from the Crystallography Open Database"}, "ground_state": {"method": "r²SCAN+U+rVV10", "program": "dft", "energy_above_hull_meV_per_atom": 0, "band_gap_eV": 3.83, "magnetic_order": "antiferromagnetic"}, "notes_on_the_results": {"notes": ["The conduction bands are as low at the zone-boundary point k = (0, 0, 0.5), to within 0.01 eV."]}, "run_times": {"this_property": ["HSE06 single point with band energies (76 atoms, 8 k-points, bands at 6 k-points, spin-polarised): 2.9 min on 16 vCPUs (Intel Xeon)."]}}